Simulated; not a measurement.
{"formula": "Cs2NaFe(CN)6", "space_group": "P2_1/c", "property": "refractive index and optical absorption", "method": {"name": "r²SCAN by independent particles, moved to HSE06's gap, without excitons, local fields, phonons or spin–orbit coupling", "program": "dft", "known_error": "We have no test on magnets, and in our tests on 54 other crystals with direct gaps over 1.2 eV, it missed the refractive index measured below the gap by 3% on average."}, "notes": ["HSE06 can open a false gap in a magnetic chalcogenide, pnictide or intermetallic compound of V, Cr, Fe, Co or Ni that is really a metal, or make a real gap far too wide: in one of our tests three times the measured one.", "The onsets share the error of HSE06's gap. In our tests on 44 magnetic insulators of 3d metals, HSE06 missed the measured gap, mostly an edge of absorption, by 0.7 eV on average, and was usually too wide.", "The remaining notes are on the crystal's structure and ground state.", "r²SCAN can choose the wrong magnetic order, or give one to a crystal that really has none."], "caution": "Some of these results are doubtful; see the notes after them.", "structure": {"cell": {"a": 7.544, "b": 7.745, "c": 13.24, "beta": 125.59}, "sites": [["Cs", "4e", 0.2643, 0.0481, 0.7499], ["Na", "2a", 0, 0, 0], ["Fe", "2d", 0.5, 0, 0.5], ["C", "4e", 0.2756, 0.014, 0.3259], ["C", "4e", 0.3236, 0.644, 0.0258], ["C", "4e", 0.3764, 0.1969, 0.5249], ["N", "4e", 0.139, 0.0229, 0.2198], ["N", "4e", 0.2174, 0.7325, 0.0419], ["N", "4e", 0.3061, 0.1825, 0.0428]], "relaxed_in": "r²SCAN", "starting_structure": "a measured one from the Crystallography Open Database"}, "values": {"refractive_index_at_long_wavelengths": 1.62, "electronic_permittivity": 2.61, "refractive_index_at_589_nm": 1.64, "birefringence_at_long_wavelengths": 0.008, "birefringence_at_589_nm": 0.008, "abbe_number": 37, "onset_of_direct_absorption_at_1_per_μm_eV": 3.15, "onset_above_band_gap_eV": 0.08, "onset_of_direct_absorption_at_10_per_μm_eV": 4.74, "direct_absorption_at_589_nm_per_μm": 0, "efficiency_of_an_ideal_solar_cell_0.5_μm_thick_by_direct_absorption_percent": 0.8}, "ground_state": {"method": "r²SCAN", "program": "dft", "energy_above_hull_meV_per_atom": 95, "magnetic_order": "ferromagnetic", "kind_of_order_is_decided_in_this_method": false}, "notes_on_the_results": {"notes": ["Every transition is moved up by 2.18 eV, which makes the least direct gap 3.11 eV, as in HSE06. The band gap in HSE06 is 3.07 eV, and without phonons nothing is absorbed between the two.", "The transition across r²SCAN's least direct gap, at Γ, is forbidden or nearly so: its Kane energy 2|p|²/m is under 0.01 eV. No transition at that point up to 3.0 eV higher has a mean Kane energy of 1 eV.", "The polarisations' onsets lie close together: their spread, from where one reaches 1 per μm to where all do, is 0.02 eV.", "Up to 10 eV, the mean ε₂, smoothed by 0.1 eV, has 5 peaks, of which the lowest in energy and the most prominent are 0.65 at 4.8 eV, 1.3 at 5.6 eV, 3.4 at 8.3 eV and 3.5 at 9.4 eV.", "Sunlight (AM1.5G) offers 1.5 mA/cm² above the band gap of 3.07 eV, of which a film 500 nm thick on a mirror, with no reflection at its front, absorbs 0.3. With only the radiative loss of a perfect absorber with that gap, a film's efficiency would be 0.8%. That is as uncertain as the absorption near the edge.", "The shift exceeds the gap that it corrects, so the strength of the absorption near the edge is uncertain. Where that absorption is strong, the index is uncertain too, even at long wavelengths. In a magnet one shift for all transitions is crude, and those within an ion's own shell, which colour many such crystals, are missing.", "The remaining notes are on the crystal's structure and ground state.", "The magnetic order is undecided, since the lowest states are too close to rank with confidence. The spins lie 7.5 Å or more apart and hardly couple, so they would be paramagnetic at all but the lowest temperatures.", "The gap depends on the order: in r²SCAN and on the same k-points, another state, with opposed spins and no net moment, has a gap that is 0.05 eV wider.", "Without a U, the gap in r²SCAN of a compound with moments on an open d shell can be several times too narrow."]}, "run_times": {"this_property": ["HSE06 single point with band energies (32 atoms, 12 k-points, bands at 7 k-points, spin-polarised): 2.6 min on 16 vCPUs (Intel Xeon).", "r²SCAN single point with independent-particle optics (32 atoms, 72 k-points, 36-point k-mesh for the optics, 229 bands, k·p interpolation between the k-points, spin-polarised): 2.5 min on 16 vCPUs (Intel Xeon).", "r²SCAN single point with independent-particle optics (32 atoms, 72 k-points, 1 k-point for the optics, 55 empty bands, spin-polarised): 2.2 min on 16 vCPUs (Intel Xeon).", "Together these used 1.9 vCPU-hours."]}}